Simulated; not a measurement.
{"material": "amorphous B₅₅Si₂₄N₂₁ at 2.446 g/cm³", "nominal_atomic_percent": {"B": 55.0, "N": 21.0, "Si": 24.0}, "how_its_cells_were_made": "Learned potentials (NEPs) cooled 6 melts of about 100 atoms (starting temperature 3100 to 3600 K) at 6.8 to 29 K/ps, at the stated density. Of several coolings of each, the amorphous one of lowest energy was annealed by the learned potential PET-MAD. The amorphous ones were 6 from NEP89. VASP, in r²SCAN+rVV10 without spin, then relaxed each glass's atoms at 0 K. Springs hindered gas molecules from forming while it was hot. The density is an input. So fast a quench leaves far more dangling bonds than a real film has, and the composition may really crystallise or unmix.", "caution": "Some of these results are doubtful; see the notes after them.", "cells": 6, "density": {"method": "It's an input.", "g_per_cm3": 2.45}, "pressure": {"method": "The static pressure at that density, in r²SCAN+rVV10 by our DFT code.", "known_error": "It was within 1.5 GPa of VASP's in 19 films. It depends on the quench, and isn't a prediction of a deposited film's stress.", "gpa": -2.0}, "thermal_conductivity": {"method": "Calculated by the harmonic theory of Allen and Feldman, in r²SCAN+rVV10 without spin, by our plane-wave PAW DFT code. That relaxed each cell's atoms again at its volume, to 0.003 eV/Å, and found its force constants by perturbation theory, at 500 eV and the k-point (¼, ¼, ¼). They were interpolated to 4×4×4 wavevectors, with the long-ranged forces of the Born charges. Those forces are left out in cells 1, 2, 3, 4 and 5, where the filled and empty levels at that k-point, which may be a defect's, lie within 0.5 eV, and the levels there are smeared by 0.05 eV. A mode's diffusivity sums its couplings to the others by the heat flux, and we gave that sum's delta function a Gaussian's standard deviation of 1.8 to 1.9 meV, which is four spacings of the lower half of the modes. The modes have Bose–Einstein statistics, and the structure is frozen at every temperature. Anharmonicity, the long free paths of sound waves, any electrons' heat and a film's interfaces are left out.", "known_error": "It failed its check, and can read far too low. For 17 films of silicon nitride, silicon and carbon at room temperature, it gave a median 0.7 of the measured value, and 0.4 to 1.0 for eight in ten. It told them apart no better than one constant does. Hydrogenated silicon came out at a third of the measured value, and a bulk diamond-like carbon at under a tenth. Three carbon films read 0.8 to 1.5 at room temperature, and 0.4 to 0.9 at 100 K.", "numerical_tests": "In tests on ten networks' cells, more k-points moved the value at 300 K by 1% or less, and the Born charges' forces by up to 3%. Twice the atoms raised silicon's by 11%. VASP's force constants, with our own sum, agreed within about 1% in one cell.", "cautions": ["Some of these results are doubtful; see the notes after them."], "at_300_k_w_per_m_k": 1.06, "its_standard_error_over_the_cells": 0.02, "by_cell_at_300_k_w_per_m_k": {"1": 1.05, "2": 1.07, "3": 1.07, "4": 1.13, "5": 1.05, "6": 1.01}, "thermal_diffusivity_at_300_k_mm2_per_s": 0.483, "by_temperature_w_per_m_k": {"100 K": 0.426, "150 K": 0.663, "200 K": 0.841, "250 K": 0.969, "300 K": 1.06, "400 K": 1.18, "500 K": 1.25, "600 K": 1.3}, "notes_on_the_results": {"cautions": ["In every cell, halving or doubling the Gaussian changes the value at 100 K by 14 to 19%."]}}, "minimum_thermal_conductivity": {"method": "Cahill and Pohl's formula, for comparison, with the speeds of sound from Voigt's averages of VASP's r²SCAN+rVV10 elastic constants. For those a learned potential proposed how the ions follow a strain.", "known_error": "For 17 films, the value at 300 K was a median 0.75 of the measured one, and 0.55 to 1.5 for eight in ten. It told them apart no better than one constant does.", "longitudinal_and_transverse_speeds_km_per_s": [9.98, 5.89], "at_300_k_w_per_m_k": 1.6, "at_high_temperature_w_per_m_k": 2.5}, "thermodynamics": {"method": "Our harmonic sums over the same r²SCAN+rVV10 modes of our DFT code, at constant volume.", "known_error": "They weren't checked against measurements. They leave out anharmonicity, expansion, the glass transition and the configurational entropy.", "heat_capacity_j_per_g_k": {"100 K": 0.221, "150 K": 0.418, "200 K": 0.603, "250 K": 0.765, "300 K": 0.9, "400 K": 1.1, "500 K": 1.23, "600 K": 1.32}, "vibrational_entropy_at_300_k_j_per_k_and_mole_of_atoms": 10.6, "zero_point_energy_mev_per_atom": 110.0}, "vibrations": {"method": "Our sums over the same harmonic r²SCAN+rVV10 modes and Allen–Feldman diffusivities of our DFT code, with the cells pooled. A participation ratio is 1 where all atoms share a mode's energy equally.", "known_error": "They weren't checked against measurements. In four cells of various glasses, VASP's wavenumbers agreed within about 5 cm⁻¹ (root mean square). So small a cell describes the lowest band poorly, and overstates a localised mode's participation ratio.", "columns": ["per cent of the modes", "their mean diffusivity in mm²/s", "per cent of the conductivity at 300 K", "their mean participation ratio at Γ", "per cent of the infrared intensity at Γ, by the Born charges of cell 6"], "by_wavenumber_per_cm": {"0 to 100": [1.0, 2.525, 8.9, 0.09, 0.2], "100 to 200": [8.0, 0.811, 22.8, 0.28, 2.0], "200 to 300": [11.6, 0.624, 23.6, 0.37, 2.2], "300 to 400": [12.1, 0.509, 18.0, 0.41, 3.2], "400 to 500": [12.5, 0.384, 12.2, 0.42, 5.3], "500 to 600": [11.0, 0.282, 6.6, 0.37, 4.3], "600 to 700": [10.1, 0.225, 4.0, 0.32, 5.3], "700 to 800": [8.5, 0.172, 2.0, 0.25, 9.7], "800 to 900": [7.4, 0.128, 1.0, 0.21, 8.9], "900 to 1000": [5.6, 0.098, 0.5, 0.15, 14.3], "1000 to 1100": [4.0, 0.073, 0.2, 0.11, 11.2], "1100 to 1200": [3.7, 0.061, 0.1, 0.1, 9.5], "1200 to 1300": [2.5, 0.074, 0.1, 0.08, 8.1], "1300 to 1400": [1.6, 0.099, 0.0, 0.08, 9.0], "1400 to 1500": [0.3, 0.005, 0.0, 0.03, 2.4], "1500 to 1600": [0.1, 0.0, 0.0, 0.02, 0.0], "1800 to 1900": [0.1, 0.005, 0.0, 0.02, 4.3]}}, "notes_on_the_results": {"caution": ["Some or all of this glass's cells have partly unmixed, into domains about as wide as a cell. So the values can depend on the cell's size, and needn't be a uniform glass's."]}, "run_times": ["r²SCAN+rVV10 relaxation, perturbation theory and Allen–Feldman sums in our DFT code, 5 runs (100 atoms): 410 to 469 s each on 16 vCPUs (AMD EPYC).", "r²SCAN+rVV10 relaxation, perturbation theory with a field and Allen–Feldman sums in our DFT code (100 atoms): 605 s on 16 vCPUs (AMD EPYC)."]}